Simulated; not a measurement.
{"material": "amorphous Si₇₇Ti₂₃ oxide", "family": "silicate glasses and oxynitrides", "design": {"base": "Si", "second": "Ti", "second_percent": 23, "third": null, "third_percent": 0, "fourth": null, "fourth_percent": 0, "nitrogen": 0}, "nominal_atomic_percent": {"O": 66.67, "Si": 25.67, "Ti": 7.67}, "method": "One cell of this glass, which learned potentials quenched from the melt and DFT then relaxed. One cell's values scatter about the glass's. Springs kept the hot anions from pairing. So fast a quench leaves more disorder than a real glass has, and the composition may really crystallise or unmix. VASP then calculated the cells in r²SCAN+rVV10 at one k-point, without spin. A learned potential proposes how the ions follow a strain or a field, and directions in which it slides are pinned. That can leave one cell's modulus a fifth too high. The moduli are Voigt's averages, an upper bound. Neighbours are counted within 1.32 times the cation's usual distance to its three nearest anions, and their means are over the cations. The mean bond length averages each kind of bond's median. The formation energy is from the elements' crystals and molecules, with no correction. The electrons' responses are plain r²SCAN's. The spectrum is of independent electrons on a finer mesh, with the empty bands raised by HSE06's shift. Tauc's line is fitted where α is 30,000 to 200,000 per cm, and no gap is given where it ends well below the cells' lowest transitions. The index is at 633 nm, from ε∞ in a finite field, with that spectrum's dispersion.", "check_against_measurements": {"summary": "Against measurements on dense films and bulk glasses of oxides and oxynitrides, this method's mean error, and its root-mean-square error in a change, were: density 1% low and 5% (45 cases); Young's modulus 18% low and 21% (29 cases); index 1% high and 3% (34 cases); dielectric constant κ 3% low and 37% (76 cases); Tauc gap 13% low and 23% (31 cases, and 1 with no value). Over amorphous materials of all sorts, they were 1% high and 2% for 50 bond lengths, and 1% high and 13% for 53 coordination numbers. No formation energy or thermal conductivity was compared.", "properties": {"density": {"bar": "met", "least_change_taken_as_resolved": "12%"}, "Young's modulus": {"bar": "missed, with an error in a change of 21% (23% among films), against a bar of 11% and 64% for predicting no change", "least_change_taken_as_resolved": "26%"}, "refractive index": {"bar": "missed, with an error in a change of 4.1% among films, against a bar of 3.5% and 19% for predicting no change", "least_change_taken_as_resolved": "7%"}, "dielectric constant κ": {"bar": "missed, with an error in a change of 37% (45% among films), against a bar of 15% and 90% for predicting no change", "least_change_taken_as_resolved": "57%"}, "Tauc gap": {"bar": "missed, with an error in a change of 23%, against a bar of 9% and 39% for predicting no change", "least_change_taken_as_resolved": "26%"}, "mean bond length": {"bar": "missed, with an error in a change of 2.7% among films, against a bar of 2% and 22% for predicting no change", "least_change_taken_as_resolved": "4%"}, "mean coordination number": {"bar": "missed, with an error in a change of 13% (15% among films), against a bar of 10% and 69% for predicting no change", "least_change_taken_as_resolved": "17%"}}}, "atoms_in_the_cell": {"O": 68, "Si": 26, "Ti": 8}, "density_g_per_cm3": 2.383, "youngs_modulus_gpa": 64.898, "mean_coordination": 4.147, "mean_bond_length_angstrom": 1.673, "formation_energy_ev_per_atom": -3.03, "static_dielectric_constant": 5.12, "refractive_index": 1.59, "tauc_gap_ev": 4.898, "bulk_modulus_gpa": 42.823, "shear_modulus_gpa": 26.013, "electronic_dielectric_constant": 2.472, "hse06_gap_between_levels_at_gamma_ev": 4.843, "failures": [], "structure_from_the_learned_potential": {"cubic_cell_side_angstrom": 11.519, "positions_angstrom": {"O": [[5.191, 4.788, 6.643], [5.654, 4.811, 3.409], [2.103, 4.468, 2.382], [0.78, 9.088, 4.792], [3.828, 6.884, 8.259], [5.373, 2.721, 5.05], [5.403, 7.401, 3.121], [5.072, 6.084, 10.392], [6.705, 9.69, 2.505], [8.05, 1.435, 5.444], [5.67, 8.112, 0.556], [3.464, 1.137, 4.452], [6.721, 10.574, 0.13], [8.188, 8.411, 0.709], [3.994, 5.994, 1.214], [11.107, 4.465, 7.19], [4.296, 10.477, 10.777], [4.265, 3.675, 8.749], [4.667, 2.316, 2.406], [11.397, 9.465, 7.175], [9.103, 4.497, 8.935], [5.643, 9.998, 4.904], [3.61, 3.451, 0.394], [6.218, 11.477, 9.293], [6.703, 2.518, 7.56], [11.043, 2.79, 9.304], [8.514, 7.666, 6.228], [1.864, 10.211, 0.047], [9.76, 5.457, 5.132], [7.779, 3.961, 5.709], [0.801, 4.657, 4.876], [1.76, 4.473, 8.931], [9.367, 2.487, 7.335], [2.858, 8.879, 2.957], [7.367, 6.242, 4.418], [3.304, 8.003, 11.238], [5.256, 1.323, 11.448], [9.585, 7.645, 3.772], [2.666, 9.266, 9.142], [2.905, 0.97, 0.977], [11.412, 8.717, 2.16], [1.859, 5.325, 11.411], [6.686, 6.406, 8.194], [5.35, 9.664, 7.499], [0.466, 0.88, 11.487], [3.279, 10.477, 6.053], [11.088, 5.483, 10.267], [4.51, 0.977, 7.098], [0.382, 6.37, 3.054], [1.101, 11.229, 2.356], [7.343, 6.121, 1.745], [1.415, 6.994, 9.321], [2.783, 6.208, 4.159], [6.045, 0.566, 3.545], [10.048, 11.379, 6.175], [7.588, 11.038, 7.066], [9.518, 7.088, 8.83], [9.949, 6.617, 1.411], [11.493, 6.921, 6.164], [8.491, 6.013, 10.95], [11.288, 0.076, 8.636], [1.085, 0.366, 6.424], [2.043, 8.08, 6.943], [7.5, 9.147, 8.793], [2.162, 1.898, 9.341], [4.252, 8.072, 5.615], [8.13, 10.612, 4.466], [2.791, 2.749, 6.95]], "Si": [[1.521, 5.377, 3.601], [9.58, 5.787, 9.784], [8.845, 6.779, 4.924], [11.208, 5.356, 5.849], [2.498, 7.81, 8.443], [0.638, 8.39, 6.247], [5.617, 11.391, 10.793], [4.614, 9.588, 6.066], [11.354, 11.094, 7.083], [10.707, 7.346, 2.622], [8.499, 11.447, 5.802], [6.795, 9.205, 0.972], [4.884, 1.653, 3.857], [4.556, 7.041, 0.081], [3.029, 9.506, 10.704], [2.674, 3.212, 8.511], [4.133, 2.003, 0.913], [8.471, 6.819, 0.816], [1.156, 5.551, 9.985], [1.569, 0.089, 0.853], [6.638, 10.605, 3.819], [6.639, 10.381, 8.176], [10.186, 3.566, 8.18], [7.968, 2.598, 6.55], [6.423, 6.174, 3.049], [2.909, 4.784, 0.994]], "Ti": [[5.066, 5.665, 8.587], [2.881, 0.746, 6.147], [8.013, 7.608, 7.99], [3.806, 7.659, 3.926], [1.184, 9.566, 3.093], [4.94, 2.694, 7.127], [0.469, 1.331, 9.722], [6.152, 4.473, 5.165]]}}, "structure_relaxed_by_dft": {"cubic_cell_side_angstrom": 11.533, "positions_angstrom": {"O": [[5.186, 4.786, 6.654], [5.652, 4.829, 3.407], [2.097, 4.477, 2.38], [0.783, 9.086, 4.796], [3.85, 6.901, 8.262], [5.356, 2.72, 5.056], [5.411, 7.415, 3.122], [5.067, 6.086, 10.4], [6.703, 9.7, 2.507], [8.05, 1.435, 5.46], [5.69, 8.109, 0.55], [3.466, 1.106, 4.448], [6.721, 10.582, 0.126], [8.202, 8.425, 0.72], [3.994, 6.008, 1.215], [11.126, 4.48, 7.212], [4.302, 10.495, 10.78], [4.269, 3.676, 8.761], [4.67, 2.31, 2.412], [11.412, 9.481, 7.183], [9.109, 4.513, 8.944], [5.648, 9.995, 4.904], [3.619, 3.461, 0.398], [6.222, 11.496, 9.3], [6.701, 2.523, 7.563], [11.06, 2.805, 9.317], [8.507, 7.686, 6.234], [1.868, 10.233, 0.04], [9.757, 5.464, 5.167], [7.762, 3.969, 5.703], [0.793, 4.674, 4.883], [1.765, 4.48, 8.942], [9.374, 2.513, 7.333], [2.867, 8.882, 2.953], [7.377, 6.257, 4.418], [3.315, 8.023, 11.248], [5.263, 1.325, 11.464], [9.609, 7.647, 3.782], [2.678, 9.281, 9.143], [2.911, 0.973, 0.969], [11.439, 8.739, 2.164], [1.864, 5.332, 11.419], [6.704, 6.397, 8.215], [5.365, 9.669, 7.508], [0.46, 0.895, 11.514], [3.288, 10.469, 6.066], [11.103, 5.505, 10.263], [4.525, 0.969, 7.078], [0.402, 6.396, 3.068], [1.116, 11.245, 2.367], [7.366, 6.137, 1.756], [1.433, 7.004, 9.326], [2.806, 6.203, 4.166], [6.052, 0.559, 3.565], [10.059, 11.405, 6.193], [7.601, 11.043, 7.079], [9.52, 7.103, 8.827], [9.974, 6.632, 1.419], [11.496, 6.935, 6.18], [8.512, 6.034, 10.965], [11.304, 0.088, 8.649], [1.093, 0.353, 6.43], [2.047, 8.087, 6.945], [7.499, 9.153, 8.827], [2.161, 1.9, 9.363], [4.27, 8.064, 5.628], [8.139, 10.619, 4.48], [2.798, 2.74, 6.967]], "Si": [[1.529, 5.385, 3.611], [9.591, 5.806, 9.789], [8.851, 6.79, 4.934], [11.218, 5.368, 5.866], [2.512, 7.821, 8.444], [0.637, 8.401, 6.256], [5.623, 11.409, 10.803], [4.629, 9.582, 6.075], [11.369, 11.112, 7.097], [10.736, 7.363, 2.63], [8.509, 11.461, 5.814], [6.803, 9.215, 0.972], [4.884, 1.642, 3.862], [4.56, 7.051, 0.077], [3.034, 9.525, 10.708], [2.673, 3.215, 8.527], [4.137, 2.008, 0.913], [8.494, 6.832, 0.824], [1.16, 5.565, 9.993], [1.569, 0.093, 0.856], [6.649, 10.609, 3.826], [6.651, 10.391, 8.192], [10.197, 3.579, 8.194], [7.969, 2.609, 6.553], [6.434, 6.188, 3.052], [2.91, 4.794, 0.994]], "Ti": [[5.074, 5.669, 8.599], [2.891, 0.717, 6.145], [8.01, 7.624, 7.998], [3.812, 7.667, 3.934], [1.201, 9.579, 3.102], [4.938, 2.694, 7.135], [0.462, 1.34, 9.746], [6.131, 4.475, 5.161]]}}, "run_times": ["melt and quench on the learned potential PET-MAD-S 1.6, 6 runs (99 to 102 atoms): 3,353 to 4,673 s each on 4 vCPUs (AMD EPYC, Intel Xeon).", "r²SCAN+rVV10 relaxation in VASP, 6 runs (99 to 102 atoms): 381 to 1,755 s each on 16 vCPUs (AMD EPYC, Intel Xeon).", "r²SCAN response to a field in VASP, 4 runs (99 to 102 atoms): 995 to 2,394 s each on 16 vCPUs (AMD EPYC, Intel Xeon).", "r²SCAN response to a field in VASP (again, by damped steps, as the Born charges had missed their sum rule), 3 runs (99 to 102 atoms): 1,515 to 1,678 s each on 16 vCPUs (AMD EPYC, Intel Xeon).", "r²SCAN+rVV10 force constants in VASP, 4 runs (99 to 102 atoms): 437 to 678 s each on 16 vCPUs (AMD EPYC, Intel Xeon).", "r²SCAN+rVV10 elastic constants in VASP, 6 runs (99 to 102 atoms): 822 to 1,433 s each on 16 vCPUs (AMD EPYC, Intel Xeon).", "HSE06 levels in VASP, 4 runs (99 to 102 atoms): 139 to 285 s each on 16 vCPUs (AMD EPYC, Intel Xeon).", "r²SCAN optical spectrum in VASP, 4 runs (99 to 102 atoms): 468 to 676 s each on 16 vCPUs (AMD EPYC, Intel Xeon)."]}